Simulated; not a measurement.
{"series": "Core levels of the products of the adsorption of trimethylsilyl compounds, Me3SiX, on bare Cu₂O(111)", "what_changes": "the group X", "about": "These values are gathered from the members' own records, and the series may have further members that aren't given here. A pair of members is compared in the methods that have both. The methods disagree on it if two put it in opposite orders, each by more than any stated margin, and it's otherwise too close to tell if one is within that margin. Signs are counted likewise. A percentage is null where the mean size is within the margin. Agreement between methods doesn't show that they're right.", "quantities": [{"quantity": "Si 2p3/2 binding energy from the clean face's vacuum level, in eV", "methods_and_checks": ["Plane-wave PAW DFT in VASP 6.6.1, as the difference of total energies with and without a core hole, corrected on a surface for the hole's periodic images. Each functional takes the same structure, which r²SCAN+rVV10 in our DFT code relaxed, mostly from a learned potential's proposal. Each element's binding energies are tied to one measured line, so the functionals' agreement on their size shows little, and it's their changes between members that test them. The runs have a frozen core, and on our test molecules r²SCAN's 2p shifts of Al, Si, P and S were on average 6 to 7% larger than all-electron PySCF's, by up to 0.6 eV, and some metals' were off by as large a share or more. A small shift whose initial- and final-state parts nearly cancel can be off by a larger one. A member with unlike atoms of an element gives the sort that its note names. Unless the quantity names an element, that atom can be of another element from one member to the next, as the one that binds comes first. Outside metals each face has its own zero, its vacuum level, so a change of binding energy between faces includes that of their potentials, and spectra wouldn't show it as it stands. Members can differ in their site and coverage, and their own records have the known errors."], "members": [{"member": "SiHMe3", "note": "2p3/2 of Si in C3H9Si, bonded to 3 C, and to O of the surface; its own record has a doubt; its sort is unchecked against measurements", "r²SCAN": 106.5, "HSE06": 106.56, "PBEsol": 106.43}, {"member": "SiMe3Cl", "note": "2p3/2 of Si in C3H9Si, bonded to 3 C, and to O of the surface; its own record has a doubt; its sort is unchecked against measurements", "r²SCAN": 106.29, "HSE06": 106.34, "PBEsol": 106.23}], "agreement": {"margin": 0.1, "all methods": {"on_each_member's_sign": {"agree": 2, "disagree": 0}, "on_each_pair's_order": {"agree": 1, "disagree": 0}}, "HSE06 against r²SCAN": {"on_each_member's_sign": {"agree": 2, "disagree": 0}, "on_each_pair's_order": {"agree": 1, "disagree": 0}, "mean_difference": 0.055, "mean_absolute_difference_as_percent_of_the_mean_size": 0.1, "mean_absolute_difference_in_changes_between_members_as_percent_of_their_mean_size": 4.8}, "PBEsol against r²SCAN": {"on_each_member's_sign": {"agree": 2, "disagree": 0}, "on_each_pair's_order": {"agree": 1, "disagree": 0}, "mean_difference": -0.065, "mean_absolute_difference_as_percent_of_the_mean_size": 0.1, "mean_absolute_difference_in_changes_between_members_as_percent_of_their_mean_size": 4.8}}}, {"quantity": "shift of the named atom's line from the free molecule's, in eV", "methods_and_checks": ["Plane-wave PAW DFT in VASP 6.6.1, as the difference of total energies with and without a core hole, corrected on a surface for the hole's periodic images. Each functional takes the same structure, which r²SCAN+rVV10 in our DFT code relaxed, mostly from a learned potential's proposal. Each element's binding energies are tied to one measured line, so the functionals' agreement on their size shows little, and it's their changes between members that test them. The runs have a frozen core, and on our test molecules r²SCAN's 2p shifts of Al, Si, P and S were on average 6 to 7% larger than all-electron PySCF's, by up to 0.6 eV, and some metals' were off by as large a share or more. A small shift whose initial- and final-state parts nearly cancel can be off by a larger one. A member with unlike atoms of an element gives the sort that its note names. Unless the quantity names an element, that atom can be of another element from one member to the next, as the one that binds comes first. Outside metals each face has its own zero, its vacuum level, so a change of binding energy between faces includes that of their potentials, and spectra wouldn't show it as it stands. Members can differ in their site and coverage, and their own records have the known errors."], "members": [{"member": "SiHMe3", "note": "2p3/2 of Si in C3H9Si, bonded to 3 C, and to O of the surface; counted from free SiHMe3's Si bonded to H and 3 C; its own record has a doubt; its sort is unchecked against measurements", "r²SCAN": 0.53, "HSE06": 0.57, "PBEsol": 0.44}, {"member": "SiMe3Cl", "note": "2p3/2 of Si in C3H9Si, bonded to 3 C, and to O of the surface; counted from free SiMe3Cl's Si bonded to 3 C and Cl; its own record has a doubt; its sort is unchecked against measurements", "r²SCAN": -0.62, "HSE06": -0.61, "PBEsol": -0.67}], "agreement": {"margin": 0.1, "all methods": {"on_each_member's_sign": {"agree": 2, "disagree": 0}, "on_each_pair's_order": {"agree": 1, "disagree": 0}}, "HSE06 against r²SCAN": {"on_each_member's_sign": {"agree": 2, "disagree": 0}, "on_each_pair's_order": {"agree": 1, "disagree": 0}, "mean_difference": 0.025, "mean_absolute_difference_as_percent_of_the_mean_size": 4.3, "mean_absolute_difference_in_changes_between_members_as_percent_of_their_mean_size": 2.6}, "PBEsol against r²SCAN": {"on_each_member's_sign": {"agree": 2, "disagree": 0}, "on_each_pair's_order": {"agree": 1, "disagree": 0}, "mean_difference": -0.07, "mean_absolute_difference_as_percent_of_the_mean_size": 12.2, "mean_absolute_difference_in_changes_between_members_as_percent_of_their_mean_size": 3.5}}}, {"quantity": "C 1s binding energy from the clean face's vacuum level, in eV", "methods_and_checks": ["Plane-wave PAW DFT in VASP 6.6.1, as the difference of total energies with and without a core hole, corrected on a surface for the hole's periodic images. Each functional takes the same structure, which r²SCAN+rVV10 in our DFT code relaxed, mostly from a learned potential's proposal. Each element's binding energies are tied to one measured line, so the functionals' agreement on their size shows little, and it's their changes between members that test them. The runs have a frozen core, and on our test molecules r²SCAN's 2p shifts of Al, Si, P and S were on average 6 to 7% larger than all-electron PySCF's, by up to 0.6 eV, and some metals' were off by as large a share or more. A small shift whose initial- and final-state parts nearly cancel can be off by a larger one. A member with unlike atoms of an element gives the sort that its note names. Unless the quantity names an element, that atom can be of another element from one member to the next, as the one that binds comes first. Outside metals each face has its own zero, its vacuum level, so a change of binding energy between faces includes that of their potentials, and spectra wouldn't show it as it stands. Members can differ in their site and coverage, and their own records have the known errors."], "members": [{"member": "SiHMe3", "note": "1s of C in C3H9Si, bonded to 3 H and Si; its own record has a doubt; its sort is unchecked against measurements", "r²SCAN": 289.46, "HSE06": 289.54, "PBEsol": 289.46}, {"member": "SiMe3Cl", "note": "1s of C in C3H9Si, bonded to 3 H and Si, and to Cu of the surface; its own record has a doubt; its sort is unchecked against measurements", "r²SCAN": 289.7, "HSE06": 289.81, "PBEsol": 289.68}], "agreement": {"margin": 0.1, "all methods": {"on_each_member's_sign": {"agree": 2, "disagree": 0}, "on_each_pair's_order": {"agree": 1, "disagree": 0}}, "HSE06 against r²SCAN": {"on_each_member's_sign": {"agree": 2, "disagree": 0}, "on_each_pair's_order": {"agree": 1, "disagree": 0}, "mean_difference": 0.095, "mean_absolute_difference_as_percent_of_the_mean_size": 0.0, "mean_absolute_difference_in_changes_between_members_as_percent_of_their_mean_size": 12.5}, "PBEsol against r²SCAN": {"on_each_member's_sign": {"agree": 2, "disagree": 0}, "on_each_pair's_order": {"agree": 1, "disagree": 0}, "mean_difference": -0.01, "mean_absolute_difference_as_percent_of_the_mean_size": 0.0, "mean_absolute_difference_in_changes_between_members_as_percent_of_their_mean_size": 8.3}}}, {"quantity": "shift from the substrate's own line, of a surface atom that the species has changed, in eV", "methods_and_checks": ["Plane-wave PAW DFT in VASP 6.6.1, as the difference of total energies with and without a core hole, corrected on a surface for the hole's periodic images. Each functional takes the same structure, which r²SCAN+rVV10 in our DFT code relaxed, mostly from a learned potential's proposal. Each element's binding energies are tied to one measured line, so the functionals' agreement on their size shows little, and it's their changes between members that test them. The runs have a frozen core, and on our test molecules r²SCAN's 2p shifts of Al, Si, P and S were on average 6 to 7% larger than all-electron PySCF's, by up to 0.6 eV, and some metals' were off by as large a share or more. A small shift whose initial- and final-state parts nearly cancel can be off by a larger one. A member with unlike atoms of an element gives the sort that its note names. Unless the quantity names an element, that atom can be of another element from one member to the next, as the one that binds comes first. Outside metals each face has its own zero, its vacuum level, so a change of binding energy between faces includes that of their potentials, and spectra wouldn't show it as it stands. Members can differ in their site and coverage, and their own records have the known errors."], "members": [{"member": "SiHMe3", "note": "1s of surface O bonded to H and Cu, and to Si of the species; its own record has a doubt; its sort is unchecked against measurements", "r²SCAN": 2.2, "HSE06": 2.24, "PBEsol": 1.91}, {"member": "SiMe3Cl", "note": "2p3/2 of surface Cu bonded to O, and to Cl of the species; its own record has a doubt; its sort is unchecked against measurements", "r²SCAN": 0.27, "HSE06": 0.27, "PBEsol": 0.26}], "agreement": {"margin": 0.1, "all methods": {"on_each_member's_sign": {"agree": 2, "disagree": 0}, "on_each_pair's_order": {"agree": 1, "disagree": 0}}, "HSE06 against r²SCAN": {"on_each_member's_sign": {"agree": 2, "disagree": 0}, "on_each_pair's_order": {"agree": 1, "disagree": 0}, "mean_difference": 0.02, "mean_absolute_difference_as_percent_of_the_mean_size": 1.6, "mean_absolute_difference_in_changes_between_members_as_percent_of_their_mean_size": 2.1}, "PBEsol against r²SCAN": {"on_each_member's_sign": {"agree": 2, "disagree": 0}, "on_each_pair's_order": {"agree": 1, "disagree": 0}, "mean_difference": -0.15, "mean_absolute_difference_as_percent_of_the_mean_size": 12.1, "mean_absolute_difference_in_changes_between_members_as_percent_of_their_mean_size": 14.5}}}]}